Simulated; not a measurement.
{"formula": "Mo4Fe2Si5", "space_group": "Ibam", "property": "relaxed structure and formation energy", "method": {"name": "r²SCAN", "program": "dft", "known_error": "On magnetic metals in our tests, it missed measured formation enthalpies by 0.08 eV per atom and volumes by 2% on average. Its competing phases and elements may have used any of our builds. Put on one zero, their energies agreed within 0.13 meV per atom in nine of ten, but about one magnetic run in fifty ended in another state."}, "notes": ["A learned potential took the relaxation's first steps, and DFT finished it. No distortion of lower symmetry was looked for, except any that an order of spins or orbitals brings, so the crystal may be unstable against one.", "The hull is built from a list of measured and predicted phases of these elements, in the same method. Most of those were relaxed by a learned potential and then loosely by DFT, which in a few left the potential's cell as it was.", "In our tests the cohesive energies of 22 transition metals missed by 0.4 eV per atom on average, and a compound carries its elements' errors in proportion.", "The states at the Fermi level are averaged over about 0.1 eV.", "A label such as Mo1 counts that element's sites, in the structure's order.", "The formation energy is relative to bcc Mo, ferromagnetic bcc Fe and diamond Si.", "Our list of phases has no other structure of this formula, so none was compared.", "r²SCAN puts the magnetic metals Cr, Fe and Co too low in energy beside many of their compounds, so one that has been made can seem unstable, most of all where that element is among its competing phases. In our tests, the formation energies of CoSb, Co₂P, Zr₂Co, HfCo₂, FeGe, FeSi and Cr₃Si lay about 0.1 to 0.2 eV per atom above measured ones, but those of Pt's alloys with Cr or Fe (CrPt₃, FePt, FePt₃ and Fe₃Pt) lay about as far below.", "r²SCAN can give a metal moments that are too large, or that the real one lacks, and can choose the wrong order."], "values": {"formation_energy_eV_per_atom": -0.33, "energy_above_hull_meV_per_atom": 58, "cohesive_energy_eV_per_atom": 5.35, "band_gap_eV": 0.0, "states_at_fermi_level_per_eV_per_atom": 0.67, "unenhanced_sommerfeld_coefficient_mJ_per_K2_per_mol_of_atoms": 1.57, "density_g_per_cm3": 7.28, "volume_Å3_per_atom": 13.18, "magnetic_order": "antiferromagnetic", "kind_of_order_is_decided_in_this_method": true, "net_moment_μB_per_formula_unit": 0.0, "dimensions_of_bonding": 3, "is_polar": false, "nearest_neighbours_Å": {"Fe–Si": 2.38, "Mo–Si": 2.41, "Si–Si": 2.42}, "neighbours": {"Mo1": "7 Si at 2.56 to 2.75 Å, 5 Mo (2 at 2.91, 2 at 3.03 and 1 at 3.13 Å) and 2 Fe at 2.97 Å", "Mo2": "7 Si at 2.41 to 2.72 Å, 5 Mo (2 at 2.91, 2 at 3.12 and 1 at 3.13 Å) and 2 Fe at 3.03 Å", "Fe": "6 Si (2 at 2.38, 2 at 2.41 and 2 at 2.61 Å), 2 Fe at 2.42 Å and 4 Mo (2 at 2.97 and 2 at 3.03 Å)", "Si1": "2 Si at 2.42 Å and 8 Mo (4 at 2.50 and 4 at 2.70 Å)", "Si2": "2 Fe at 2.38 Å, 5 Mo at 2.41 to 2.72 Å and 3 Si (1 at 2.50 and 2 at 2.73 Å)", "Si3": "4 Fe (2 at 2.41 and 2 at 2.61 Å), 5 Mo at 2.44 to 2.75 Å and 2 Si at 2.74 Å"}, "lowest_mixture_of_other_formulas": [{"formula": "MoFeSi", "space_group": "Cmcm", "share_of_atoms": 0.545, "formation_energy_eV_per_atom": -0.332, "structure_is_from": "our own calculations"}, {"formula": "MoSi2", "space_group": "I4/mmm", "share_of_atoms": 0.351, "formation_energy_eV_per_atom": -0.471, "structure_is_from": "the Materials Project"}, {"formula": "Mo5Si3", "space_group": "I4/mcm", "share_of_atoms": 0.104, "formation_energy_eV_per_atom": -0.399, "structure_is_from": "the Materials Project"}], "energy_above_that_mixture_meV_per_atom": 58}, "structure": {"cell": {"a": 7.664, "b": 15.649, "c": 4.837}, "sites": [["Mo", "8j", 0.1196, 0.1431, 0], ["Mo", "8j", 0.2453, 0.4371, 0], ["Fe", "8g", 0, 0.306, 0.25], ["Si", "4a", 0, 0, 0.25], ["Si", "8j", 0.0822, 0.5691, 0], ["Si", "8j", 0.2017, 0.7833, 0]], "relaxed_in": "r²SCAN", "before_relaxation": {"source": "a calculated one from the Alexandria database", "space_group": "Ibam", "cell": {"a": 7.692, "b": 15.519, "c": 4.879}, "sites": [["Mo", "8j", 0.1151, 0.1432, 0], ["Mo", "8j", 0.2446, 0.4372, 0], ["Fe", "8g", 0, 0.3048, 0.25], ["Si", "4a", 0, 0, 0.25], ["Si", "8j", 0.0813, 0.5712, 0], ["Si", "8j", 0.2038, 0.7821, 0]]}}, "run_times": {"relaxation_and_ground_state": ["The learned potential PET-OMat, first guess at the structure, which DFT may not use (22 atoms): 7 s on 4 vCPUs (AMD EPYC).", "r²SCAN single point, 2 runs (22 atoms): 27 s (135 k-points, light settings) and 29 s (45 k-points, spin-polarised) on 4 vCPUs (Intel Xeon).", "r²SCAN single point, 25 runs (spin-polarised): from 9 s (22 atoms, 135 k-points, light settings) to 2.1 min (22 atoms, 320 k-points) on 16 vCPUs, summing to 16 min.", "r²SCAN relaxation, 4 runs (spin-polarised): from 45 s (22 atoms, 135 k-points, 7 steps) to 77 s (22 atoms, 320 k-points, 4 steps) on 16 vCPUs (Intel Xeon), summing to 3.7 min.", "r²SCAN single point with band energies (44 atoms, 160 k-points, bands at 98 k-points, spin-polarised): 3.1 min on 16 vCPUs (Intel Xeon).", "Together these used 6.1 vCPU-hours."]}}